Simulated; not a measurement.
{"formula": "NaGaCl4", "space_group": "P2_12_12_1", "property": "Seebeck coefficient against doping and temperature", "of": {"carriers": "electrons"}, "method": {"name": "Boltzmann equation at a constant relaxation time, on r²SCAN's bands with spin–orbit coupling and without rVV10", "program": "The DFT code and BoltzTraP2 26.3.1", "known_error": "In our only tests with gaps over 1 eV in r²SCAN, on three oxides and TiCoSb, whose gaps reach 2.2 eV, it fell short of all 14 measured coefficients, typically by a third. Our checks add no k-points between the lines that a note describes, so a value can occasionally be off by several times what they show, above all where many bands cross near an edge, as in a supercell."}, "notes": ["Each mass is that of one parabolic band with as many electrons and the same conductivity or Seebeck coefficient.", "The values without an axis are for grains of all orientations side by side.", "While one sign of carrier conducts, the coefficient depends on how the relaxation time changes with energy, and not on its length. The second set of values has scattering in proportion to the density of states, which in doped crystals missed measurements by more, nearly always falling short, and sometimes had the wrong sign.", "The highest power factor is sought among the dopings of 10¹⁷ to 10²¹ per cm³ that give the coefficient the carriers' own sign, and leave the Fermi level within 0.5 eV of the gap.", "Doping only moves the Fermi level in the static crystal's bands, which is crude at 10²¹ per cm³. Phonon drag and polarons are left out, and whether the crystal can be so doped or so heated isn't calculated.", "The remaining notes are on the crystal's structure and ground state.", "The gap of a halide in r²SCAN+rVV10 is typically 25 to 35% too narrow, by our tests."], "structure": {"cell": {"a": 6.125, "b": 9.675, "c": 10.06}, "sites": [["Na", "4a", 0.0594, 0.0373, 0.3684], ["Ga", "4a", 0.0339, 0.7369, 0.7128], ["Cl", "4a", 0.1371, 0.5586, 0.5966], ["Cl", "4a", 0.1722, 0.7293, 0.913], ["Cl", "4a", 0.1751, 0.9246, 0.6245], ["Cl", "4a", 0.1769, 0.7568, 0.2844]], "relaxed_in": "r²SCAN+rVV10", "starting_structure": "a calculated one from the Materials Project"}, "values": {"net_doping_per_cm3": [1e+18, 1e+19, 1e+20, 1e+21], "seebeck_coefficient_microvolt_per_K": {"300 K": [-423, -230, -79, -12], "600 K": [-514, -318, -141, -32], "900 K": [-571, -374, -188, -51]}, "seebeck_coefficient_with_scattering_by_density_of_states_microvolt_per_K": {"300 K": [-375, -185, -44, 33], "600 K": [-459, -264, -89, 34], "900 K": [-510, -313, -127, 21]}, "seebeck_coefficient_by_axis_microvolt_per_K": {"a": {"300 K": [-422, -230, -78, -5], "600 K": [-513, -317, -139, -17], "900 K": [-567, -370, -182, -34]}, "b": {"300 K": [-423, -231, -77, -11], "600 K": [-514, -318, -141, -31], "900 K": [-571, -374, -188, -49]}, "c": {"300 K": [-423, -231, -80, null], "600 K": [-516, -320, -143, null], "900 K": [-575, -378, -193, null]}}, "conductivity_over_relaxation_time_1e18_per_ohm_m_s": {"300 K": [0.046, 0.46, 4.2, 23], "600 K": [0.042, 0.42, 3.9, 21], "900 K": [0.037, 0.36, 3.4, 18]}, "conductivity_over_relaxation_time_by_axis_1e18_per_ohm_m_s": {"a": {"300 K": [0.048, 0.48, 4.3, 20], "600 K": [0.044, 0.43, 4.0, 19], "900 K": [0.038, 0.37, 3.4, 16]}, "b": {"300 K": [0.047, 0.47, 4.2, 24], "600 K": [0.043, 0.43, 3.9, 22], "900 K": [0.037, 0.37, 3.4, 18]}, "c": {"300 K": [0.044, 0.43, 4.0, null], "600 K": [0.04, 0.4, 3.7, null], "900 K": [0.035, 0.35, 3.3, null]}}, "fermi_level_above_the_conduction_band_bottom_eV": {"300 K": [-0.06, 0.0, 0.12, 0.45], "600 K": [-0.18, -0.06, 0.1, 0.42], "900 K": [-0.33, -0.15, 0.06, 0.37]}, "conductivity_mass_in_electron_masses": {"300 K": [0.61, 0.61, 0.68, 1.2], "600 K": [0.67, 0.67, 0.73, 1.4], "900 K": [0.77, 0.77, 0.84, 1.6]}, "seebeck_mass_in_electron_masses": {"300 K": [0.58, 0.58, 0.59, null], "600 K": [0.59, 0.59, 0.6, null], "900 K": [0.61, 0.61, 0.62, 0.57]}, "highest_power_factor_over_relaxation_time_1e10_W_per_m_K2_s": {"300 K": 3.0, "600 K": 7.7, "900 K": 12}, "doping_at_that_power_factor_per_cm3": {"300 K": 3e+19, "600 K": 1e+20, "900 K": 2e+20}, "seebeck_coefficient_at_that_power_factor_microvolt_per_K": {"300 K": -140, "600 K": -144, "900 K": -158}, "gap_of_these_bands_eV": 5.03}, "ground_state": {"method": "r²SCAN+rVV10", "program": "dft", "energy_above_hull_meV_per_atom": 0, "magnetic_order": "none"}, "notes_on_the_results": {"notes": ["The bands have a gap of 5.03 eV, against a gap of 5.05 eV without spin–orbit coupling.", "Within 0.3 eV of their bottom, the conduction bands have minima at Γ (one valley).", "The sums count the calculated bands' states within 1.2 eV of the band edges, with BoltzTraP2's limit on the Fermi function's argument (fd._FD_XMAX) set to 60. For the second set, our script finds the mean squared velocity at each energy in bins of 0.005 meV, on up to eight randomly shifted k-meshes.", "BoltzTraP2 interpolated the bands from 160 k-points that symmetry leaves distinct, and misses further points near the edges by about 1 meV. The crystal's lattice planes lie up to 10.1 Å apart, so each k-point near a band edge was put on a line of 12 across the zone, at right angles to those planes. As a check, the sums were repeated with lines of half as many, and with a Fourier series that is smoother from one line to the next, each time with other random shifts. That changes the given tables of Seebeck coefficients and conductivities by 5% or less, with a coefficient's size taken as at least 86 μV/K and at most 500. Any that it changes by over 5%, or doesn't give, is null, as is an axis's coefficient wherever its conductivity is. So is any mass or power factor that rests on one, or itself changes by over 10%, or whose best doping isn't settled."]}, "run_times": {"this_property": ["r²SCAN single point (24 atoms, 16 k-points): 15 s on 4 vCPUs (AMD EPYC).", "r²SCAN single point (24 atoms, 72 k-points): 18 s on 16 vCPUs (AMD EPYC).", "r²SCAN single point with band energies (24 atoms, 16 k-points, bands at 54 k-points): 25 s on 16 vCPUs (AMD EPYC).", "r²SCAN single point with band energies (24 atoms, 16 k-points, bands at 4 k-points): 19 s on 4 vCPUs (AMD EPYC).", "r²SCAN+SOC single point with band energies, 3 runs (24 atoms, 16 k-points): from 16 s (bands at 4 k-points) to 2.8 min (bands at 45 k-points) on 16 vCPUs, summing to 3.5 min.", "r²SCAN+SOC single point with band energies (24 atoms, 16 k-points, bands at 117 k-points): 8.2 min on 16 vCPUs (Intel Xeon).", "BoltzTraP2, band interpolation and Boltzmann transport, 3 runs (24 atoms, 58 bands): from 45 s (160 irreducible k-points) to 50 s (92 irreducible k-points) on 4 vCPUs (Intel Xeon), summing to 2.4 min.", "BoltzTraP2, band interpolation and search for valleys (24 atoms, 58 bands, 49 irreducible k-points): 3 s on 4 vCPUs (AMD EPYC).", "Together these used 3.5 vCPU-hours."]}}